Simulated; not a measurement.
{"formula": "Zr2Pd9Cu", "space_group": "P4/mmm", "property": "orbital make-up of the electronic states", "method": {"name": "r²SCAN, with Löwdin's projections of the states", "program": "our DFT code", "known_error": "In our tests on 61 crystals, our DFT code and VASP agreed within 0.05 eV on a centre and 1 point on a share nine times in ten, but another choice of orbitals often changes a share by 10 to 60% of itself, and typically moves a centre by 0.1 eV, or by 0.3 for an early metal's d and 0.7 for a metal's p."}, "notes": ["Our DFT code projects the states on free atoms' orbitals, made orthogonal by Löwdin's method, and our own script averages over energy, so counts and shares are approximate.", "A shell's centre is the mean energy of the middle 80% of its filled states, over all its element's atoms, and its marks are the means around their 10% and 90% points. Its count includes its share of the bonds, so a formally empty shell has one too.", "Energies are from the Fermi level, and states are counted down to −12 eV, or −17 for Zr 4d. A shell may have gaps between its marks, so its centre is a mean and needn't be a level. Weight in a distant band can pull a mark far out, and the centre too.", "Densities of states are of both spins, and are converged to about 5%, except beside narrow peaks and in dips. Those at the Fermi level are averaged over about 0.1 eV, so beside a steep edge they take in its tail.", "The rest of the states lies in shells that aren't named, such as most elements' outer s, or in no orbital, as between the atoms. Most metals' empty p shells aren't projected on, so their neighbours' counts and shares take in part of that weight."], "values": {"filled_shells": {"Zr 4d": {"electrons_per_atom": 2.8, "centre_eV": -3.13, "lower_mark_eV": -5.1, "upper_mark_eV": -0.7}, "Pd 4d": {"electrons_per_atom": 9.3, "centre_eV": -2.88, "lower_mark_eV": -4.7, "upper_mark_eV": -0.9}, "Cu 3d": {"electrons_per_atom": 9.8, "centre_eV": -1.9, "lower_mark_eV": -3.4, "upper_mark_eV": -0.9}}, "states_at_the_fermi_level_per_eV_per_atom": 0.48, "mean_states_per_eV_per_atom_in_ranges_from_the_fermi_level": {"−1.5 to 0 eV": 1.23, "−0.3 to 0 eV": 0.78, "0 to 0.3 eV": 0.3, "0 to 1.5 eV": 0.21}, "shares_at_the_fermi_level_percent": {"Pd 4d": 71, "Zr 4d": 9, "Cu 3d": 4, "the rest": 16}, "states_at_the_fermi_level_per_eV_per_atom_of_its_element": {"Zr 4d": 0.26, "Pd 4d": 0.45, "Cu 3d": 0.25}}, "structure": {"cell": {"a": 3.973, "c": 11.744}, "sites": [["Zr", "2g", 0, 0, 0.3243], ["Pd", "1c", 0.5, 0.5, 0], ["Pd", "2e", 0, 0.5, 0.5], ["Pd", "2h", 0.5, 0.5, 0.332], ["Pd", "4i", 0, 0.5, 0.1621], ["Cu", "1a", 0, 0, 0]], "relaxed_in": "r²SCAN", "starting_structure": "a calculated one from the Alexandria database"}, "ground_state": {"method": "r²SCAN", "program": "our DFT code", "energy_above_hull_meV_per_atom": 12, "magnetic_order": "none"}, "notes_on_the_results": {"notes": ["Within 1.5 eV of the Fermi level the density of states, per eV and atom and averaged over about 0.1 eV, is highest (1.74) at the lower end of that range. Within 1.5 eV of the Fermi level it is lowest (0.053) at +1.10 eV."]}, "run_times": {"this_property": ["Our DFT code, r²SCAN single point with density of states (12 atoms, 243 k-points, 1,734-point k-mesh for the density of states): 21 s on 16 vCPUs (AMD EPYC)."]}}